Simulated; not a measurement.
{"formula": "Gd2O2(CO3)", "space_group": "Cmcm", "property": "altermagnetism and spin splitting", "method": {"name": "r²SCAN", "program": "dft", "known_error": "Its classing of a given order agreed with a second analysis for all 137 antiferromagnets in our tests, so it is as sure as the calculated order and structure."}, "notes": ["These values belong to the calculated collinear order, which may well not be the real one, and another order would have others.", "The remaining notes are on the crystal's structure and ground state.", "The gap in r²SCAN is typically 20 to 30% too narrow, by our tests.", "r²SCAN can choose the wrong magnetic order, or give one to a crystal that really has none."], "structure": {"cell": {"a": 3.826, "b": 6.915, "c": 15.305}, "sites": [["Gd", "8f", 0, 0.1651, 0.0939], ["C", "4c", 0, 0.428, 0.25], ["O", "4c", 0, 0.2444, 0.25], ["O", "8f", 0, 0.1638, 0.5574], ["O", "8f", 0, 0.4843, 0.6757]], "relaxed_in": "r²SCAN", "starting_structure": "a calculated one, made by putting other elements into a structure from the Materials Project or the Crystallography Open Database and relaxing it with the learned potential PET-OMat"}, "values": {"is_altermagnet": false, "largest_spin_moment_within_a_sphere_μB": 6.87, "best_other_order_less_best_altermagnet_meV_per_magnetic_atom": -2.8}, "ground_state": {"method": "r²SCAN", "program": "dft", "energy_above_hull_meV_per_atom": 0, "magnetic_order": "antiferromagnetic"}, "notes_on_the_results": {"notes": ["In the calculated order, spins are opposed in all of the Gd–Gd pairs at 3.65 Å and in all at 3.67 Å. The real crystal's pattern can be another.", "It isn't an altermagnet, since an inversion takes one spin's atoms to the other's, which makes the two spins' bands the same at every k-point. Of the orders that were searched, the best altermagnet lies 2.8 meV per Gd higher. That compares the best order of each sort on the structure and k-points of the search's rougher runs, and so leaves out what each gains by relaxing."]}}